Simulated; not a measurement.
{"formula": "Y4CuSe3", "space_group": "Cmmm", "property": "plasma frequency and Fermi velocity", "method": {"name": "r²SCAN", "program": "The DFT code and BoltzTraP2 26.3.1", "known_error": "In our tests on 28 metals, its plasma frequencies missed the measured ones by 13% in the median and were mostly too high, most of all in the magnets Fe and FeSn, at 1.7 and 2.6 times the measured."}, "notes": ["BoltzTraP2 interpolated the bands from 468 irreducible k-points. The sums over the Fermi surface are at 300 K, without spin–orbit coupling. The plasma frequency is Drude's, unscreened. All electrons are taken to have one mean free path λ, which isn't calculated. Correlations that make electrons heavier are left out.", "These are the figures of the magnetic order that is given, and can change much with that order."], "caution": "The crystal's structure or ground state is in some doubt; see the notes after the results.", "structure": {"cell": {"a": 8.32, "b": 11.569, "c": 3.98}, "sites": [["Y", "4g", 0.2639, 0, 0], ["Y", "4j", 0, 0.2574, 0.5], ["Cu", "2c", 0.5, 0, 0.5], ["Se", "2d", 0, 0, 0.5], ["Se", "4e", 0.25, 0.25, 0]], "relaxed_in": "r²SCAN", "starting_structure": "a calculated one from the Alexandria database"}, "values": {"plasma_frequency_eV": 2.81, "rms_fermi_velocity_1e5_m_per_s": 3.39, "resistivity_times_mean_free_path_1e-16_ohm_m2": 23.9, "lowest_plasma_frequency_eV": 2.58, "highest_plasma_frequency_eV": 3.0, "resistivity_times_mean_free_path_along_best_axis_1e-16_ohm_m2": 22.0, "resistivity_times_mean_free_path_along_worst_axis_1e-16_ohm_m2": 27.5, "spin_polarisation_of_current_percent": -1}, "ground_state": {"method": "r²SCAN", "program": "dft", "energy_above_hull_meV_per_atom": 30, "magnetic_order": "ferromagnetic", "kind_of_order_is_decided_in_this_method": false}, "notes_on_the_results": {"notes": ["The plasma frequency is 3.00 eV along a, 2.85 along c and 2.58 along b, with a root mean square of 2.81.", "The resistivity times λ is 22.0 × 10⁻¹⁶ Ω m² along a, 22.9 along c and 27.5 along b, with a harmonic mean of 23.9.", "The mean plasma frequency is 1.98 eV for the majority spin and 2.01 eV for the minority spin, which add in squares. In these sums the two spins have 0.28 and 0.36 states per eV and atom, with root-mean-square velocities of 3.60 and 3.21 × 10⁵ m/s. With one relaxation time, the current's spin polarisation is 1%, in favour of the minority spin.", "The remaining notes are on the crystal's structure and ground state.", "The magnetic order is undecided, since no order with opposed spins was tried. DFT often gives a metal weak moments that the real one lacks, so this one's may not be real."]}, "run_times": {"this_property": ["r²SCAN single point with band energies, 5 runs (8 atoms, 432 k-points, spin-polarised): from 22 s (bands at 74 k-points) to 44 s (bands at 320 k-points) on 16 vCPUs (AMD EPYC), summing to 2.6 min.", "BoltzTraP2, band interpolation and Boltzmann transport, 3 runs (8 atoms): from 4 s (8 bands, 74 irreducible k-points) to 6 s (8 bands, 468 irreducible k-points) on 4 vCPUs (AMD EPYC), summing to 15 s.", "Together these used 43 vCPU-minutes."]}}